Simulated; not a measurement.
{"material": "amorphous Ti₀.₈Si₀.₂O₂ on SiGe", "family": "amorphous insulators on silicon, germanium and other cubic channels", "design": {"channel": "SiGe", "host": "Ti", "guest": "Si", "share": 0.2, "nitrogen": 0}, "what": "one periodic stack of amorphous Ti₀.₈Si₀.₂O₂ and SiGe(001), with two interfaces", "formula": "Ti32Ge44O96Si52", "method": "A stack is periodic, with two abrupt interfaces on SiGe(001), and has no native oxide, interlayer, hydrogen or fixed charge. The insulator has just enough extra anions to take the electrons of the faces' cut bonds. The channel is an unstrained, ordered cell of eight atoms, and not a random alloy. The insulator was melted and quenched between the faces by the learned potential PET-MAD, with every mass set to 25 u, under restraints that keep the channel whole, its back bonds free of anions, the anions apart and the film unpolarised. Then r²SCAN relaxed it for up to about eight steps at one k-point, with the channel's inner planes held, and lined up the two sides by the potentials at their atoms. The insulator's edges are medians over 6 cells of the glass alone, which PET-MAD quenched and r²SCAN relaxed. They are from PBE0 with 1/ε∞ of exact exchange, in one snapshot of PET-MAD's zero-point and 300 K vibrations. The channel's edges are HSE06's at r²SCAN's lattice, with the valence edge raised as spin–orbit coupling raises r²SCAN's. The code is our DFT code, but for the channel's lattice and spin–orbit shift and the glass's ε∞, which are VASP's.", "check_against_measurements": {"summary": "This method failed its check, against internal photoemission from one group on 12 channels and photoemission from seven groups on silicon. Between channels, a change in the insulator's conduction edge over the channel's valence edge was 0.68 eV off (root mean square), where 0.5 was allowed and predicting no change gives 0.70. A change of insulator was 0.69 eV off for electrons, against 0.64, and 0.87 for holes, against 0.92. Without silica, both were about twice as far off as predicting no change. Against internal photoemission, the conduction edges of insulators other than silica lay 0.5 eV too low on silicon, on average, and 0.5 eV too high on germanium. Barriers for holes were 0.7 eV too high on average, and Al₂O₃'s and HfO₂'s on silicon 0.9 to 2.3 eV too high. Nine of the alloy channels weren't compared, SiGe among them. The channel's gap, which the barrier for electrons subtracts, is unchecked, as are the density, the permittivity and the bonds.", "properties": {}}, "caveats": ["The potential feels no long-range field, and it sets where the ions near the interface end up, and so the interface's dipole. Melting eight pairs again in r²SCAN moved their mean barriers by up to 0.7 eV, and the standard errors leave that out.", "A stack has a gap if r²SCAN gives it over 0.3 eV at its one k-point. The others are averaged in, and the mean is unsound if they are the majority.", "By our own rule, a cell is partly crystallised if its cations' strongest Bragg peak is over half a perfect crystal's. Glassy ones have 0.15 to 0.4 of it, and some lie between.", "The hybrid's gaps of these glasses can miss those of real films by about 2 eV either way. Silica's is 9.9 eV against a measured 8.9 (Afanas'ev and Stesmans, 2000)."], "this_stack": {"electron_barrier_ev": 0.934, "hole_barrier_ev": 3.442, "r2scan_gap_at_one_k_point_ev": 0.912}, "mean_of_all_stacks": {"electron_barrier_ev": 0.762, "hole_barrier_ev": 3.614, "percent_with_a_gap": 100.0}, "partly_crystallised": false, "strongest_bragg_peak_of_the_cations": 0.29, "mean_atom_of_the_channel_faces": {"bonds_to_insulator_anions": 2.0, "bonds_to_insulator_cations": 0.0, "bonds_along_the_face": 0.0, "share_with_under_four_bonds": 0.0}, "largest_force_left_ev_angstrom": 0.065, "quench_ps": 14.4, "structure_from_learned_potential": {"lattice_angstrom": [[11.106, 0.0, 0.0], [0.0, 11.106, 0.0], [0.0, 0.0, 31.405]], "sites_fractional": [["Si", 0.0076, 0.0299, 0.4443], ["Ge", 0.23, 0.2315, 0.4523], ["Si", 0.9751, 0.4633, 0.4392], ["Ge", 0.2471, 0.7717, 0.4402], ["Si", 0.4727, 0.9638, 0.4406], ["Ge", 0.7647, 0.268, 0.4326], ["Si", 0.5097, 0.5214, 0.4416], ["Ge", 0.713, 0.7386, 0.4433], ["Si", 0.1206, 0.3649, 0.3988], ["Ge", 0.3783, 0.1263, 0.4036], ["Si", 0.105, 0.8834, 0.3991], ["Ge", 0.3683, 0.6249, 0.3987], ["Si", 0.6115, 0.3812, 0.397], ["Ge", 0.8821, 0.1254, 0.3929], ["Si", 0.6106, 0.871, 0.3942], ["Ge", 0.8748, 0.6251, 0.4025], ["Si", 0.0059, 0.2489, 0.3513], ["Ge", 0.2445, 0.0036, 0.3563], ["Si", 0.998, 0.7478, 0.3555], ["Ge", 0.2429, 0.4966, 0.3553], ["Si", 0.4992, 0.2468, 0.3552], ["Ge", 0.7442, 0.9982, 0.3537], ["Si", 0.495, 0.7431, 0.3521], ["Ge", 0.7455, 0.5035, 0.3548], ["Si", 0.1223, 0.125, 0.3094], ["Ge", 0.3778, 0.375, 0.3094], ["Si", 0.1223, 0.625, 0.3094], ["Ge", 0.3778, 0.875, 0.3094], ["Si", 0.6223, 0.125, 0.3094], ["Ge", 0.8778, 0.375, 0.3094], ["Si", 0.6223, 0.625, 0.3094], ["Ge", 0.8778, 0.875, 0.3094], ["Si", 0.0027, 0.0, 0.2652], ["Ge", 0.2472, 0.25, 0.2652], ["Si", 0.0027, 0.5, 0.2652], ["Ge", 0.2472, 0.75, 0.2652], ["Si", 0.5027, 0.0, 0.2652], ["Ge", 0.7472, 0.25, 0.2652], ["Si", 0.5027, 0.5, 0.2652], ["Ge", 0.7472, 0.75, 0.2652], ["Si", 0.1223, 0.375, 0.221], ["Ge", 0.3778, 0.125, 0.221], ["Si", 0.1223, 0.875, 0.221], ["Ge", 0.3778, 0.625, 0.221], ["Si", 0.6223, 0.375, 0.221], ["Ge", 0.8778, 0.125, 0.221], ["Si", 0.6223, 0.875, 0.221], ["Ge", 0.8778, 0.625, 0.221], ["Si", 0.0027, 0.25, 0.1768], ["Ge", 0.2472, 0.0, 0.1768], ["Si", 0.0027, 0.75, 0.1768], ["Ge", 0.2472, 0.5, 0.1768], ["Si", 0.5027, 0.25, 0.1768], ["Ge", 0.7472, 0.0, 0.1768], ["Si", 0.5027, 0.75, 0.1768], ["Ge", 0.7472, 0.5, 0.1768], ["Si", 0.1223, 0.125, 0.1326], ["Ge", 0.3778, 0.375, 0.1326], ["Si", 0.1223, 0.625, 0.1326], ["Ge", 0.3778, 0.875, 0.1326], ["Si", 0.6223, 0.125, 0.1326], ["Ge", 0.8778, 0.375, 0.1326], ["Si", 0.6223, 0.625, 0.1326], ["Ge", 0.8778, 0.875, 0.1326], ["Si", 0.0038, 0.9977, 0.0888], ["Ge", 0.2472, 0.2537, 0.0882], ["Si", 0.0039, 0.4992, 0.0885], ["Ge", 0.2509, 0.7489, 0.0874], ["Si", 0.5043, 0.9994, 0.0881], ["Ge", 0.7494, 0.249, 0.0872], ["Si", 0.5021, 0.499, 0.0872], ["Ge", 0.7503, 0.751, 0.0898], ["Si", 0.1211, 0.3763, 0.0428], ["Ge", 0.3842, 0.1334, 0.0463], ["Si", 0.1235, 0.8747, 0.0445], ["Ge", 0.3846, 0.6289, 0.0419], ["Si", 0.6214, 0.3732, 0.0429], ["Ge", 0.8876, 0.1251, 0.0444], ["Si", 0.63, 0.8742, 0.0451], ["Ge", 0.8883, 0.6354, 0.0471], ["Si", 0.0305, 0.2239, 0.0002], ["Ge", 0.2403, 0.021, 0.0052], ["Si", 0.0221, 0.7378, 0.9991], ["Ge", 0.2286, 0.5255, 0.9997], ["Si", 0.5242, 0.2258, 0.9988], ["Ge", 0.7445, 0.0148, 0.9999], ["Si", 0.538, 0.7306, 0.0009], ["Ge", 0.7428, 0.5235, 0.0072], ["O", 0.7809, 0.8551, 0.8756], ["O", 0.2276, 0.8215, 0.8216], ["O", 0.4984, 0.4403, 0.8014], ["O", 0.4781, 0.7157, 0.6307], ["Ti", 0.5327, 0.5843, 0.7749], ["O", 0.0006, 0.3921, 0.5516], ["Ti", 0.8039, 0.096, 0.5152], ["O", 0.8981, 0.3873, 0.8768], ["O", 0.2189, 0.0979, 0.8807], ["O", 0.3091, 0.9725, 0.9579], ["Ti", 0.8476, 0.3551, 0.9301], ["O", 0.3194, 0.341, 0.7177], ["O", 0.2513, 0.2359, 0.7904], ["O", 0.786, 0.4356, 0.6007], ["Ti", 0.9267, 0.6143, 0.83], ["Ti", 0.5211, 0.4355, 0.5361], ["Ti", 0.252, 0.9224, 0.7658], ["O", 0.7813, 0.9945, 0.9456], ["Ti", 0.6084, 0.1761, 0.6744], ["O", 0.9133, 0.1334, 0.671], ["O", 0.1209, 0.6389, 0.9843], ["O", 0.5575, 0.0291, 0.9123], ["Si", 0.5303, 0.5792, 0.6297], ["O", 0.9925, 0.4924, 0.6362], ["O", 0.7012, 0.2858, 0.9307], ["Ti", 0.4107, 0.816, 0.5936], ["O", 0.968, 0.6361, 0.7053], ["Ti", 0.307, 0.1945, 0.8453], ["O", 0.3918, 0.8597, 0.8783], ["O", 0.0587, 0.5104, 0.4782], ["O", 0.4968, 0.798, 0.9582], ["O", 0.8824, 0.9757, 0.602], ["Ti", 0.3643, 0.1924, 0.7352], ["O", 0.6958, 0.1618, 0.6273], ["O", 0.8675, 0.5476, 0.5257], ["O", 0.4005, 0.8518, 0.7697], ["O", 0.0815, 0.3171, 0.6707], ["O", 0.0631, 0.1603, 0.7315], ["O", 0.2857, 0.6169, 0.8683], ["O", 0.1004, 0.0178, 0.8073], ["O", 0.0481, 0.8249, 0.5546], ["Ti", 0.7125, 0.0004, 0.8919], ["Ti", 0.8231, 0.5507, 0.6411], ["O", 0.3034, 0.1398, 0.5837], ["O", 0.1334, 0.1292, 0.9865], ["Ti", 0.4383, 0.9238, 0.9274], ["O", 0.5323, 0.5415, 0.5795], ["O", 0.8306, 0.2139, 0.5539], ["O", 0.2694, 0.3429, 0.87], ["O", 0.0885, 0.625, 0.8233], ["Si", 0.1832, 0.7057, 0.85], ["O", 0.9935, 0.9695, 0.8747], ["Ti", 0.4458, 0.8997, 0.8233], ["O", 0.2762, 0.4783, 0.9491], ["O", 0.0641, 0.816, 0.6442], ["O", 0.8442, 0.0, 0.7862], ["O", 0.5209, 0.8495, 0.5525], ["Ti", 0.9543, 0.8261, 0.6025], ["Ti", 0.1596, 0.9583, 0.857], ["O", 0.1836, 0.7425, 0.4902], ["O", 0.4466, 0.4745, 0.4847], ["O", 0.0054, 0.2127, 0.6038], ["O", 0.2788, 0.7576, 0.5676], ["O", 0.6345, 0.6287, 0.9876], ["Ti", 0.7041, 0.8143, 0.812], ["Si", 0.0106, 0.5215, 0.5272], ["Ti", 0.7794, 0.9597, 0.7335], ["Si", 0.2978, 0.2652, 0.5567], ["O", 0.6752, 0.3207, 0.8499], ["O", 0.8589, 0.6951, 0.6152], ["O", 0.2207, 0.3569, 0.5865], ["Si", 0.1575, 0.7369, 0.5406], ["O", 0.6679, 0.3898, 0.5211], ["O", 0.1219, 0.1125, 0.4561], ["O", 0.3644, 0.8742, 0.4539], ["O", 0.4931, 0.4463, 0.8981], ["O", 0.9615, 0.2298, 0.812], ["Si", 0.0512, 0.175, 0.6797], ["O", 0.6166, 0.6135, 0.4536], ["O", 0.4746, 0.2243, 0.8528], ["O", 0.913, 0.6598, 0.8862], ["O", 0.1593, 0.0954, 0.6586], ["O", 0.6057, 0.9444, 0.8328], ["O", 0.8025, 0.1111, 0.8621], ["Si", 0.7201, 0.4068, 0.7259], ["Ti", 0.0684, 0.3575, 0.6082], ["Ti", 0.5686, 0.2978, 0.804], ["O", 0.8391, 0.4426, 0.6985], ["O", 0.9237, 0.0109, 0.4857], ["O", 0.1061, 0.6032, 0.552], ["Ti", 0.3353, 0.4957, 0.7008], ["O", 0.6523, 0.5301, 0.7419], ["Ti", 0.0321, 0.4829, 0.6972], ["O", 0.7206, 0.1729, 0.4749], ["O", 0.4332, 0.1577, 0.6736], ["O", 0.9552, 0.8023, 0.9592], ["O", 0.5431, 0.9896, 0.4845], ["Ti", 0.09, 0.2633, 0.7733], ["O", 0.8749, 0.3674, 0.4578], ["O", 0.6622, 0.5773, 0.6513], ["O", 0.3448, 0.0267, 0.8186], ["O", 0.6225, 0.1195, 0.9977], ["O", 0.8246, 0.489, 0.9607], ["O", 0.1844, 0.5437, 0.6903], ["O", 0.4028, 0.594, 0.7417], ["O", 0.7234, 0.3209, 0.7706], ["O", 0.5005, 0.1921, 0.765], ["Ti", 0.9321, 0.0633, 0.8276], ["O", 0.1493, 0.8337, 0.7344], ["Ti", 0.311, 0.085, 0.638], ["O", 0.1154, 0.7911, 0.8865], ["Ti", 0.0262, 0.788, 0.6996], ["O", 0.6333, 0.3256, 0.6955], ["O", 0.6985, 0.8053, 0.4944], ["O", 0.8529, 0.4862, 0.8044], ["Ti", 0.829, 0.3412, 0.8262], ["O", 0.4366, 0.3099, 0.5547], ["O", 0.5794, 0.7064, 0.814], ["O", 0.4719, 0.2591, 0.9523], ["O", 0.7044, 0.9954, 0.5423], ["O", 0.0578, 0.4043, 0.7513], ["Si", 0.6143, 0.9036, 0.5186], ["Ti", 0.5561, 0.2988, 0.9022], ["O", 0.3622, 0.9368, 0.6283], ["Ti", 0.8148, 0.3954, 0.5475], ["O", 0.6751, 0.0634, 0.7078], ["Ti", 0.9395, 0.8125, 0.9011], ["O", 0.686, 0.8438, 0.7551], ["O", 0.4343, 0.4963, 0.6551], ["O", 0.2878, 0.0497, 0.7315], ["O", 0.2467, 0.2572, 0.508], ["Ti", 0.3291, 0.4756, 0.895], ["O", 0.8953, 0.8846, 0.7042], ["Ti", 0.8584, 0.1308, 0.6146], ["O", 0.9635, 0.2702, 0.9581], ["O", 0.8546, 0.7389, 0.8065]]}, "structure_after_r2scan": {"lattice_angstrom": [[11.106, 0.0, 0.0], [0.0, 11.106, 0.0], [0.0, 0.0, 31.405]], "sites_fractional": [["Si", 0.0094, 0.0306, 0.4429], ["Ge", 0.2315, 0.2291, 0.4494], ["Si", 0.9775, 0.4631, 0.4382], ["Ge", 0.2525, 0.7707, 0.4392], ["Si", 0.4758, 0.962, 0.4397], ["Ge", 0.7664, 0.2693, 0.4324], ["Si", 0.5142, 0.5224, 0.4412], ["Ge", 0.7169, 0.737, 0.4407], ["Si", 0.1224, 0.3646, 0.398], ["Ge", 0.3822, 0.1265, 0.4036], ["Si", 0.1075, 0.8807, 0.3998], ["Ge", 0.3704, 0.6243, 0.3987], ["Si", 0.6137, 0.3805, 0.3973], ["Ge", 0.8814, 0.1264, 0.3927], ["Si", 0.6126, 0.8694, 0.3934], ["Ge", 0.8781, 0.626, 0.4024], ["Si", 0.0057, 0.2489, 0.3508], ["Ge", 0.2457, 0.003, 0.3564], ["Si", 0.9992, 0.7487, 0.3549], ["Ge", 0.2445, 0.4966, 0.3545], ["Si", 0.5, 0.2479, 0.3547], ["Ge", 0.7447, 0.9978, 0.353], ["Si", 0.4952, 0.7431, 0.3516], ["Ge", 0.7472, 0.5037, 0.3546], ["Si", 0.1223, 0.125, 0.3094], ["Ge", 0.3778, 0.375, 0.3094], ["Si", 0.1223, 0.625, 0.3094], ["Ge", 0.3778, 0.875, 0.3094], ["Si", 0.6223, 0.125, 0.3094], ["Ge", 0.8778, 0.375, 0.3094], ["Si", 0.6223, 0.625, 0.3094], ["Ge", 0.8778, 0.875, 0.3094], ["Si", 0.0027, 0.0, 0.2652], ["Ge", 0.2472, 0.25, 0.2652], ["Si", 0.0027, 0.5, 0.2652], ["Ge", 0.2472, 0.75, 0.2652], ["Si", 0.5027, 0.0, 0.2652], ["Ge", 0.7472, 0.25, 0.2652], ["Si", 0.5027, 0.5, 0.2652], ["Ge", 0.7472, 0.75, 0.2652], ["Si", 0.1223, 0.375, 0.221], ["Ge", 0.3778, 0.125, 0.221], ["Si", 0.1223, 0.875, 0.221], ["Ge", 0.3778, 0.625, 0.221], ["Si", 0.6223, 0.375, 0.221], ["Ge", 0.8778, 0.125, 0.221], ["Si", 0.6223, 0.875, 0.221], ["Ge", 0.8778, 0.625, 0.221], ["Si", 0.0027, 0.25, 0.1768], ["Ge", 0.2472, 0.0, 0.1768], ["Si", 0.0027, 0.75, 0.1768], ["Ge", 0.2472, 0.5, 0.1768], ["Si", 0.5027, 0.25, 0.1768], ["Ge", 0.7472, 0.0, 0.1768], ["Si", 0.5027, 0.75, 0.1768], ["Ge", 0.7472, 0.5, 0.1768], ["Si", 0.1223, 0.125, 0.1326], ["Ge", 0.3778, 0.375, 0.1326], ["Si", 0.1223, 0.625, 0.1326], ["Ge", 0.3778, 0.875, 0.1326], ["Si", 0.6223, 0.125, 0.1326], ["Ge", 0.8778, 0.375, 0.1326], ["Si", 0.6223, 0.625, 0.1326], ["Ge", 0.8778, 0.875, 0.1326], ["Si", 0.0016, 0.9997, 0.0887], ["Ge", 0.2468, 0.2537, 0.088], ["Si", 0.0031, 0.4992, 0.0887], ["Ge", 0.2503, 0.7495, 0.0881], ["Si", 0.5017, 0.0012, 0.088], ["Ge", 0.7488, 0.2491, 0.0871], ["Si", 0.5008, 0.4988, 0.0874], ["Ge", 0.7489, 0.7521, 0.0902], ["Si", 0.1194, 0.3754, 0.0424], ["Ge", 0.3814, 0.1331, 0.0443], ["Si", 0.123, 0.8756, 0.0452], ["Ge", 0.3813, 0.6276, 0.0422], ["Si", 0.6201, 0.3729, 0.0424], ["Ge", 0.885, 0.1259, 0.0428], ["Si", 0.6255, 0.8738, 0.0454], ["Ge", 0.8862, 0.6349, 0.0474], ["Si", 0.0272, 0.2276, 0.9986], ["Ge", 0.2339, 0.0213, 0.0044], ["Si", 0.0243, 0.7362, 0.0014], ["Ge", 0.2278, 0.5228, 0.9999], ["Si", 0.5254, 0.226, 0.9981], ["Ge", 0.7394, 0.0116, 0.001], ["Si", 0.5336, 0.7292, 0.0022], ["Ge", 0.7395, 0.5249, 0.0079], ["O", 0.7878, 0.8445, 0.8771], ["O", 0.2118, 0.8144, 0.8199], ["O", 0.5056, 0.4302, 0.799], ["O", 0.4956, 0.7106, 0.6322], ["Ti", 0.5445, 0.5746, 0.7739], ["O", 0.0092, 0.3824, 0.55], ["Ti", 0.8076, 0.0959, 0.5148], ["O", 0.8946, 0.4152, 0.8727], ["O", 0.2334, 0.0874, 0.8803], ["O", 0.2987, 0.9681, 0.9565], ["Ti", 0.851, 0.3703, 0.928], ["O", 0.3371, 0.327, 0.7162], ["O", 0.2606, 0.222, 0.7893], ["O", 0.8001, 0.4286, 0.6032], ["Ti", 0.9296, 0.5817, 0.839], ["Ti", 0.5322, 0.4354, 0.5355], ["Ti", 0.2673, 0.8984, 0.7651], ["O", 0.7741, 0.9821, 0.9466], ["Ti", 0.6244, 0.1602, 0.6764], ["O", 0.9339, 0.1177, 0.6681], ["O", 0.1201, 0.6365, 0.9846], ["O", 0.5498, 0.0136, 0.9125], ["Si", 0.5481, 0.5737, 0.6305], ["O", 0.0069, 0.4755, 0.6349], ["O", 0.7072, 0.2969, 0.9287], ["Ti", 0.4279, 0.8022, 0.5919], ["O", 0.9716, 0.6199, 0.6965], ["Ti", 0.3163, 0.1863, 0.8447], ["O", 0.384, 0.847, 0.8774], ["O", 0.0616, 0.507, 0.4777], ["O", 0.4847, 0.7904, 0.959], ["O", 0.8949, 0.9652, 0.5986], ["Ti", 0.3754, 0.1755, 0.7339], ["O", 0.7098, 0.1445, 0.6293], ["O", 0.8763, 0.5434, 0.5284], ["O", 0.4097, 0.8239, 0.7741], ["O", 0.0959, 0.3027, 0.6689], ["O", 0.0802, 0.1404, 0.7298], ["O", 0.2896, 0.6118, 0.8672], ["O", 0.0983, 0.0262, 0.8103], ["O", 0.0698, 0.8176, 0.5546], ["Ti", 0.7083, 0.9858, 0.8932], ["Ti", 0.844, 0.5487, 0.6432], ["O", 0.3213, 0.1327, 0.5801], ["O", 0.1283, 0.1304, 0.9846], ["Ti", 0.4275, 0.9139, 0.9275], ["O", 0.5468, 0.5384, 0.5802], ["O", 0.8368, 0.2089, 0.5557], ["O", 0.2758, 0.3341, 0.8687], ["O", 0.0867, 0.6089, 0.8285], ["Si", 0.1819, 0.699, 0.8513], ["O", 0.9981, 0.9654, 0.8773], ["Ti", 0.4546, 0.8892, 0.826], ["O", 0.2749, 0.4751, 0.9483], ["O", 0.0769, 0.8153, 0.6446], ["O", 0.8482, 0.973, 0.7915], ["O", 0.5353, 0.8345, 0.55], ["Ti", 0.9719, 0.8189, 0.601], ["Ti", 0.1601, 0.9536, 0.8571], ["O", 0.1982, 0.7295, 0.4898], ["O", 0.4541, 0.4764, 0.4852], ["O", 0.0219, 0.1968, 0.6006], ["O", 0.2962, 0.7385, 0.5673], ["O", 0.6316, 0.6297, 0.9878], ["Ti", 0.7162, 0.7959, 0.8149], ["Si", 0.0187, 0.5143, 0.5271], ["Ti", 0.7899, 0.9399, 0.7373], ["Si", 0.3124, 0.2588, 0.5533], ["O", 0.6827, 0.3186, 0.8478], ["O", 0.878, 0.6878, 0.614], ["O", 0.2331, 0.3473, 0.5839], ["Si", 0.174, 0.7238, 0.54], ["O", 0.6785, 0.3882, 0.5212], ["O", 0.1241, 0.1115, 0.4559], ["O", 0.3646, 0.8774, 0.4538], ["O", 0.494, 0.4465, 0.8958], ["O", 0.9591, 0.22, 0.8123], ["Si", 0.0704, 0.1599, 0.6781], ["O", 0.6204, 0.6145, 0.454], ["O", 0.4841, 0.2168, 0.8521], ["O", 0.9217, 0.6498, 0.8937], ["O", 0.1831, 0.0868, 0.657], ["O", 0.6138, 0.9289, 0.8351], ["O", 0.7982, 0.1001, 0.8647], ["Si", 0.7314, 0.3952, 0.7248], ["Ti", 0.0809, 0.3427, 0.6053], ["Ti", 0.5758, 0.2884, 0.8033], ["O", 0.8541, 0.4254, 0.6993], ["O", 0.927, 0.0125, 0.4851], ["O", 0.1172, 0.5926, 0.5519], ["Ti", 0.3493, 0.4829, 0.7005], ["O", 0.6638, 0.5189, 0.7409], ["Ti", 0.0456, 0.462, 0.6957], ["O", 0.7239, 0.1754, 0.4757], ["O", 0.4497, 0.1406, 0.6733], ["O", 0.9585, 0.8054, 0.962], ["O", 0.5492, 0.983, 0.4836], ["Ti", 0.0964, 0.2387, 0.7738], ["O", 0.8772, 0.3684, 0.457], ["O", 0.6809, 0.5723, 0.6518], ["O", 0.3533, 0.0128, 0.8167], ["O", 0.6239, 0.1213, 0.9944], ["O", 0.8219, 0.4965, 0.9602], ["O", 0.1951, 0.5293, 0.6919], ["O", 0.4139, 0.5831, 0.7407], ["O", 0.7312, 0.3093, 0.7695], ["O", 0.5105, 0.1799, 0.7638], ["Ti", 0.9289, 0.0543, 0.8317], ["O", 0.1636, 0.8098, 0.733], ["Ti", 0.3319, 0.0769, 0.634], ["O", 0.119, 0.7853, 0.888], ["Ti", 0.0375, 0.772, 0.6983], ["O", 0.6451, 0.3138, 0.6943], ["O", 0.7147, 0.8066, 0.4918], ["O", 0.8719, 0.474, 0.7971], ["Ti", 0.8351, 0.3385, 0.8217], ["O", 0.4503, 0.3064, 0.5527], ["O", 0.5924, 0.6876, 0.8159], ["O", 0.4768, 0.26, 0.9506], ["O", 0.7093, 0.993, 0.5417], ["O", 0.0713, 0.3779, 0.7497], ["Si", 0.625, 0.8983, 0.5166], ["Ti", 0.5607, 0.3011, 0.9014], ["O", 0.3792, 0.9278, 0.6244], ["Ti", 0.8228, 0.3916, 0.5498], ["O", 0.6942, 0.0531, 0.7119], ["Ti", 0.9438, 0.8036, 0.9042], ["O", 0.6974, 0.8219, 0.7568], ["O", 0.4515, 0.4896, 0.6557], ["O", 0.3047, 0.0276, 0.7322], ["O", 0.2607, 0.2527, 0.505], ["Ti", 0.3294, 0.4701, 0.8948], ["O", 0.9106, 0.8702, 0.7082], ["Ti", 0.8721, 0.1191, 0.613], ["O", 0.9637, 0.2805, 0.9561], ["O", 0.8559, 0.7075, 0.8145]]}, "definitions": "The barrier for holes is the channel's valence edge less the insulator's, and that for electrons is the insulator's conduction edge less the channel's. By our own rule, the glass's valence edge passes over one filled level for every 20 anions, which in oxides usually puts it 0.2 to 0.7 eV under the highest, and with nitrogen can put it further. Its conduction edge passes over up to as many empty levels that are spread over fewer than ten atoms.", "run_times": ["r²SCAN and HSE06 on the channel's crystal in our DFT code (8 atoms): 40 s on 16 vCPUs (AMD EPYC).", "melt, quench and vibrations of the glass with PET-MAD, 6 runs (105 atoms): 2,420 to 3,205 s each on 4 vCPUs (AMD EPYC).", "r²SCAN relaxation of the glass in our DFT code, 6 runs (105 atoms): 201 to 1,240 s each on 16 vCPUs (AMD EPYC, Intel Xeon).", "levels of the glass in our DFT code, once with HSE06 and twice with dielectric-dependent PBE0, 6 runs (105 atoms): 332 to 901 s each on 16 vCPUs (AMD EPYC, Intel Xeon).", "melt and quench of the insulator on the channel with PET-MAD, 10 runs (224 atoms): 943 to 1,345 s each on 16 vCPUs (AMD EPYC).", "r²SCAN relaxation of the stack in our DFT code, 10 runs (224 atoms): 167 to 336 s each on 16 vCPUs (AMD EPYC)."]}